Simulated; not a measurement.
{"formula": "YGaSi", "space_group": "I4_1md", "property": "orbital make-up of the electronic states", "method": {"name": "r²SCAN, with Löwdin's projections of the states", "program": "our DFT code", "known_error": "In our tests on 61 crystals, our DFT code and VASP agreed within 0.05 eV on a centre and 1 point on a share nine times in ten, but another choice of orbitals often changes a share by 10 to 60% of itself, and typically moves a centre by 0.1 eV, or by 0.3 for an early metal's d and 0.7 for a metal's p."}, "notes": ["Our DFT code projects the states on free atoms' orbitals, made orthogonal by Löwdin's method, and our own script averages over energy, so counts and shares are approximate.", "A shell's centre is the mean energy of the middle 80% of its filled states, over all its element's atoms, and its marks are the means around their 10% and 90% points. Its count includes its share of the bonds, so a formally empty shell has one too.", "Energies are from the Fermi level, and states are counted down to −17 eV. A shell may have gaps between its marks, so its centre is a mean and needn't be a level. Weight in a distant band can pull a mark far out, and the centre too.", "Densities of states are of both spins, and are converged to about 5%, except beside narrow peaks and in dips. Those at the Fermi level are averaged over about 0.1 eV, so beside a steep edge they take in its tail.", "The rest of the states lies in shells that aren't named, such as most elements' outer s, or in no orbital, as between the atoms. Most metals' empty p shells aren't projected on, so their neighbours' counts and shares take in part of that weight.", "The d shell of Y is wide enough to take in part of the neighbours' states, so its weight in the filled states and at the Fermi level can be too high."], "values": {"filled_shells": {"Y 4d": {"electrons_per_atom": 2.2, "centre_eV": -2.74, "lower_mark_eV": -8.2, "upper_mark_eV": -0.6}, "Ga 4s": {"electrons_per_atom": 0.9, "centre_eV": -8.56, "lower_mark_eV": -11.2, "upper_mark_eV": -4.5}, "Ga 4p": {"electrons_per_atom": 2.4, "centre_eV": -4.22, "lower_mark_eV": -9.4, "upper_mark_eV": -1.4}, "Si 3p": {"electrons_per_atom": 2.9, "centre_eV": -4.03, "lower_mark_eV": -8.0, "upper_mark_eV": -1.8}}, "states_at_the_fermi_level_per_eV_per_atom": 0.15, "mean_states_per_eV_per_atom_in_ranges_from_the_fermi_level": {"−1.5 to 0 eV": 0.26, "−0.3 to 0 eV": 0.15, "0 to 0.3 eV": 0.2, "0 to 1.5 eV": 0.44}, "shares_at_the_fermi_level_percent": {"Y 4d": 52, "Ga 4p": 17, "Si 3p": 15, "Ga 4s": 5, "the rest": 10}, "states_at_the_fermi_level_per_eV_per_atom_of_its_element": {"Y 4d": 0.23, "Ga 4s": 0.025, "Ga 4p": 0.078, "Si 3p": 0.069}}, "structure": {"cell": {"a": 4.096, "c": 14.074}, "sites": [["Y", "4a", 0, 0, 0], ["Ga", "4a", 0, 0, 0.4167], ["Si", "4a", 0, 0, 0.5829]], "relaxed_in": "r²SCAN", "starting_structure": "a calculated one from the Alexandria database"}, "ground_state": {"method": "r²SCAN", "program": "our DFT code", "energy_above_hull_meV_per_atom": 7, "magnetic_order": "none"}, "notes_on_the_results": {"notes": ["Within 1.5 eV of the Fermi level the density of states, per eV and atom and averaged over about 0.1 eV, is highest (0.59) at the upper end of that range. Within 1.5 eV of the Fermi level it is lowest (0.11) at −0.05 eV.", "The remaining notes are on the crystal's structure and ground state.", "The crystal lies 7 meV per atom above another structure of this formula, one from Alexandria in space group Imma."]}, "run_times": {"this_property": ["Our DFT code, r²SCAN single point with density of states (6 atoms, 9×9×9 k-mesh, 17×17×17 k-mesh for the density of states): 23 s on 16 vCPUs (AMD EPYC)."]}}